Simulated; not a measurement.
{"formula": "ScFe4Si2", "space_group": "Pnnm", "property": "Bader charges", "method": {"name": "r²SCAN, with Bader's analysis of the density", "program": "our DFT code", "known_error": "In our tests on over 100 crystals, our DFT code's and VASP's mean charges of an element differed by 0.01 e in the median, and by about 0.3 e at most, in perchlorates, where our DFT code's match a calculation with all the electrons."}, "notes": ["Sites are numbered by element in the order of the structure's list, and are given only where an element's atoms differ by 0.05 e or more.", "A Bader charge is not an oxidation state: in a salt it's usually smaller, and in an alloy it also counts how the atoms share the space.", "Our own script averages the atoms' charges, and gives any maximum of the density on a bond between two like atoms of a non-metal or metalloid to those atoms.", "Electrons between the atoms, as in an electride, count as an atom's unless the density has a maximum there.", "The remaining notes are on the crystal's structure and ground state.", "r²SCAN puts the magnetic metals Cr, Fe and Co too low in energy beside many of their compounds, so one that has been made can seem unstable, most of all where that element is among its competing phases.", "r²SCAN can give a metal moments that are too large, or that the real one lacks, and can choose the wrong order."], "values": {"mean_charges_e": {"Sc": 1.6, "Fe": -0.12, "Si": -0.56}, "charges_of_unlike_sites_e": {"Fe1": 0.02, "Fe2": -0.26}, "mean_basin_volumes_Å3": {"Sc": 10.7, "Fe": 12.5, "Si": 15.9}}, "structure": {"cell": {"a": 6.451, "b": 7.336, "c": 3.899}, "sites": [["Sc", "2a", 0, 0, 0], ["Fe", "4g", 0.1512, 0.3887, 0], ["Fe", "4g", 0.423, 0.151, 0], ["Si", "4g", 0.2641, 0.697, 0]], "relaxed_in": "r²SCAN", "starting_structure": "a calculated one from the Materials Project"}, "ground_state": {"method": "r²SCAN", "program": "our DFT code", "energy_above_hull_meV_per_atom": 21, "magnetic_order": "antiferromagnetic"}, "notes_on_the_results": {"notes": ["The remaining notes are on the crystal's structure and ground state.", "The crystal's relaxation began in space group P4_2/mnm with 14 atoms in the primitive cell, and didn't keep that symmetry."]}, "run_times": {"this_property": ["Our DFT code, r²SCAN single point with Bader charges (14 atoms, 480 k-points, spin-polarised): 66 s on 16 vCPUs (AMD EPYC)."]}}